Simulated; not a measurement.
{"title": "A matched pair for the selective deposition of HfO₂: HfCl₄, with SiMe₂(NMe₂)₂ as the inhibitor, on Ru(0001) and on HfO₂", "precursor": "HfCl₄ [hafnium tetrachloride]", "inhibitor": "SiMe₂(NMe₂)₂ [bis(dimethylamino)dimethylsilane]", "co-reactant": "H₂O [water]", "series": ["Selective deposition: each precursor, after SiMe₂(NMe₂)₂ [bis(dimethylamino)dimethylsilane], on two surfaces. The first is bare Ru(0001), and the second is amorphous HfO₂ with 6.7 OH per nm²", "Selective deposition: HfCl₄ [hafnium tetrachloride], after each inhibitor, on two surfaces. The first is bare Ru(0001), and the second is amorphous HfO₂ with 6.7 OH per nm²"], "method": "Plane-wave PAW DFT, on periodic slabs. Learned potentials quenched any glass and proposed the poses and paths, and r²SCAN+rVV10 refined the lowest, so it gives the structures, bond lengths and charges. The other functionals' energies are single points on those structures, with hybrids only where the slab has a gap. A lower pose or path may exist, and only a few sorts of first reaction were searched. On a layer those were up to three sorts at what is left of the surface, and one attack on the inhibitor.", "known_errors": "Such calculations failed our test of whether they predict a measured selectivity. A kinetic rule, which we fixed beforehand, turned their energies into a call of growth on one surface, on the other, or with no selectivity. It was right for 22 of 50 published cases (44%), where always saying “no selectivity” is right for 25. Of the 25 selective cases it got 6 and had 3 backwards, and it called 9 of the other 25 selective. Where all the functionals agreed it was right for 19 of 38. On 24 further cases it got 11, as does that same guess. This tests the slabs, the energies and that rule together, and says nothing of any one energy's accuracy. The simpler comparisons of rates that are given here weren't tested themselves, and neither they nor the methods' agreement should be read as a forecast of whether or where a film grows. Each surface is one small, ideal patch, which is taken to stay as it is. A rate is that of the most reactive site that was found, however scarce, so a face with few such sites can seem as reactive as one with many. Steps, grain boundaries, dirt, later reactions, the precursor's decomposition in the gas and the growth of nuclei are left out, so a ratio of first steps' rates isn't a film's selectivity. This method's transition states missed our check against measurements: r²SCAN+rVV10 put 18 of 19, mostly of small molecules on silicon and metals, lower against the gas than experiments do, and was off by 0.38 eV on average (76% of their mean size, or 3.7 decades in a rate at 250 °C), and rev-vdW-DF2 by 0.30 eV (59%). A second check judged r²SCAN+rVV10's mean errors by pass marks that we fixed beforehand. Its measurements are mostly of small molecules, and its desorptions mostly of weakly bound ones, near 200 K. The 55 free-energy barriers to desorption from metals were 22% off, mostly too high, which passes, but is no better than guessing one value for all (rev-vdW-DF2 was 30% off, mostly too low, and misses). Without Au and Ag r²SCAN+rVV10's error is 32%, which would miss. The 31 on bare oxides and graphite were 18% off, which passes (rev-vdW-DF2 was 29% off, and misses). The 20 prefactors of desorption were 1.5 decades off, mostly too high, which only just passes, but is no better than guessing one value for all. The 16 free-energy barriers to a first reaction on metals were 26% off, mostly too low, which misses (rev-vdW-DF2 was 26% off, mostly too low, and misses). The 14 free-energy barriers to a layer's decomposition on metals were 51% off, mostly too high, which misses, and is no better than guessing one value for all (rev-vdW-DF2 was 50% off, and misses). The worst was four times too high, in a perfect layer that left its fragments no free site, and 3 more layers gave no value. The 10 chances that a precursor reacts at a collision were 4.2 decades off, too high in 8, which misses, and is no better than guessing one value for all (rev-vdW-DF2 was 4.0 decades off, too high in 8, and misses). About half of those references are our estimates from the dose that saturates a face, whereas the calculation is for its best site. The 12 chances that H₂ or CH₄ reacts at a collision with a metal were 1.6 decades off, too high in 12, which passes (rev-vdW-DF2 was 1.0 decades off, too high in 10, and passes). The 43 full layers' densities were 27% off, which misses. On metals the outcome was right for 42 of 43 molecules that react on heating, and 18 of 27 that leave whole, which misses. Another 5 of its slowest cases hadn't ended. No rate was checked for a precursor of Mo, Ru or Hf, on a native oxide, or for any precursor on a layer.", "definitions": "Energies are electronic ones, in eV, with no zero-point term. A binding energy, a top and a reaction energy count from the surface and the molecule apart, and are negative where they lie lower. A reaction's top is its highest saddle, or what stands in for one, and its products may lie higher still. Its barrier is that top above the whole molecule's bound state, as it's given. No barrier was searched between that state and the gas or a path's start, so the desorption barrier is taken as the binding's size. A reaction's values are those of the site where its path was followed, and its product may lie lower at another. A table of the fastest reaction's rates takes each method's own fastest at each temperature. But on a layer each reaction's way in from the gas was followed too, and gives the top where it's the harder step. A layer's loss counts from the intact layer, with any co-reactant apart. It's that of one of the better-held molecules, so a weaker one may go sooner, and the last ones later. A method that has no value for it is given r²SCAN+rVV10's in the fates. Those and the uptakes are a freshly dosed layer's, before any co-reactant. A star marks what is bound to the surface, and ·H a molecule or ligand that has taken up a hydrogen.", "rates": {"about": "Rates are by transition-state theory, from each named method's energies on r²SCAN+rVV10's structures, with a value for each temperature. The spread is the range of the methods' logarithms. rev-vdW-DF2 and optB88-vdW are close kin, so their agreement shows little. Gases are ideal, with their translation, rigid rotation, symmetry number and spin. Calculated vibrations are r²SCAN+rVV10's harmonic ones, of the whole molecule and of the surface's light atoms that it engages. A small imaginary one counts as real, and any under 50 cm⁻¹ is raised to that. Vibrations from the clean face are r²SCAN+rVV10's harmonic ones for the same sort of state without the inhibitor, so they leave out any entropy that crowding takes. Estimated vibrations come from a rule of ours, which turns a gas's rigid motions into soft vibrations and is fitted to calculated ones, so their prefactors are only typical ones. On 919 calculated states, most of them outside that fit, it misses the free energy's thermal part by 12% on average (about 13-fold in a rate at 280 °C), and by far more with bulky ligands, so it's shifted to match a like calculated state where there is one. Every site is taken to cover 0.2 nm², to match the calculated one, to ignore its neighbours and to trap each molecule that strikes it while it's empty. Desorption follows from that by detailed balance. “At once” marks a constant over kT/h, about 10¹³ s⁻¹, where this theory fails and no spread is given. A reaction's rate is how fast an unreacted site is converted for good, if that were its only reaction. A product can fall back until its by-product leaves, or until a further step uses it up, which is assumed to take a second. Only the time that a site spends unreacted is counted, so a rate can exceed that step's. A layer's group that leaves as a molecule counts as lost only once it's in the gas. An H atom that splits off an arriving molecule on a metal is assumed not to return. The rate includes the wait for a molecule, so it can't exceed the collisions, and methods that all reach that limit may still differ on the barrier. Tunnelling, other conformers and a weakly bound molecule's free gliding are left out, so the spread isn't the whole error. These are single steps on an ideal face, and not rates of growth.", "celsius": [150, 250, 350], "pressures_Pa": {"precursor": 10, "inhibitor": 100, "co-reactant": 100}}, "surfaces": {"Ru(0001)": {"is": "bare Ru(0001)", "work_function_eV": {"r²SCAN+rVV10": 5.15}}, "HfO₂": {"is": "amorphous HfO₂ with 6.7 OH per nm²", "note": "This is one patch of 1.2 nm² of one glass, whose sites differ from each other and from other patches'.", "slab's_band_edges_from_the_vacuum_eV": {"r²SCAN+rVV10": {"highest_filled": -5.69, "lowest_empty": -1.4}, "HSE06-D3(BJ)": {"highest_filled": -6.39, "lowest_empty": -1.07}}}}, "precursor_on_the_clean_surfaces": {"Ru(0001)": {"whole_molecule": {"held_by": "4 bonds between its Hf and the face's Ru and 3 bonds between its Cl and the face's Ru", "shortest_distances_Å": {"its Hf to the face's Ru": 2.54, "its Cl to the face's Ru": 2.45}, "its_most_stretched_bond": "Hf–Cl, by 10%", "bader_charge_of_the_bound_molecule_e": -0.32, "binding_energy_eV": {"r²SCAN+rVV10": -2.91, "rev-vdW-DF2": -2.4, "optB88-vdW": -2.38, "spread": "0.53 eV (18%)"}, "vibrations": "calculated", "desorption": {"log10_prefactor_per_second_at_250_C": 17.1, "log10_rate_constant_per_second": {"r²SCAN+rVV10": [-16.3, -9.9, -5.6], "rev-vdW-DF2": [-10.2, -5.0, -1.4], "optB88-vdW": [-9.9, -4.7, -1.2], "spread": [6.4, 5.2, 4.4]}}}, "fastest_reaction_by_r²SCAN+rVV10_at_250_C": {"equation": "HfCl₄ → HfCl₃* + Cl*", "doubts": ["Some of these results are doubtful; see the notes after them."], "sort": "scission of its Hf–Cl bond", "lengths_at_its_top_Å": {"Hf–Cl, parting": 4.21}, "bader_charge_of_the_gas's_atoms_at_its_end_e": -0.28, "reaction_energy_eV": {"r²SCAN+rVV10": -2.92, "rev-vdW-DF2": -2.41, "optB88-vdW": -2.32, "spread": "0.60 eV (21%)"}, "vibrations": "calculated", "log10_prefactor_per_second_at_250_C": 12.7, "notes_on_the_results": {"doubts": ["By r²SCAN+rVV10 at 250 °C its product mostly falls back, so its rate rests on the assumed further step, and would be higher if that is quicker, as when its parts move apart on the metal or one of them desorbs.", "Its saddle is very loose, or another motion's."]}}}, "HfO₂": {"whole_molecule": {"held_by": "2 bonds between its Hf and the face's O, 1 bond between its Cl and the face's Hf and 2 hydrogen bonds between its Cl and the face's H", "shortest_distances_Å": {"its Hf to the face's O": 2.13, "its Cl to the face's Hf": 2.75, "its Cl to the face's H": 2.24}, "its_most_stretched_bond": "Hf–Cl, by 9%", "bader_charge_of_the_bound_molecule_e": -0.12, "binding_energy_eV": {"r²SCAN+rVV10": -2.85, "rev-vdW-DF2": -2.36, "optB88-vdW": -2.59, "HSE06-D3(BJ)": -3.03, "ωB97M-V": -3.01, "spread": "0.67 eV (24%)"}, "vibrations": "calculated", "desorption": {"log10_prefactor_per_second_at_250_C": 17.6, "log10_rate_constant_per_second": {"r²SCAN+rVV10": [-15.0, -8.7, -4.5], "rev-vdW-DF2": [-9.2, -4.1, -0.6], "optB88-vdW": [-11.9, -6.3, -2.5], "HSE06-D3(BJ)": [-17.2, -10.5, -6.0], "ωB97M-V": [-16.9, -10.3, -5.9], "spread": [8.0, 6.4, 5.4]}}}, "fastest_reaction_by_r²SCAN+rVV10_at_250_C": {"equation": "O–H* + HfCl₄ → O–HfCl₃* + HCl", "sort": "exchange of its Cl with the face's O–H", "lengths_at_its_top_Å": {"O–H, parting": 1.39, "H–Cl, forming": 1.43, "Hf–O, forming": 1.88}, "reaction_energy_with_the_by_product_in_the_gas_eV": {"r²SCAN+rVV10": -1.53, "rev-vdW-DF2": -1.23, "optB88-vdW": -1.38, "HSE06-D3(BJ)": -1.68, "ωB97M-V": -1.65, "spread": "0.45 eV (29%)"}, "desorption_barrier_of_the_by_product_eV": {"r²SCAN+rVV10": 0.39, "rev-vdW-DF2": 0.37, "optB88-vdW": 0.41, "HSE06-D3(BJ)": 0.42, "ωB97M-V": 0.34, "spread": "0.08 eV (21%)"}, "vibrations": "calculated", "log10_prefactor_per_second_at_250_C": 12.5}, "other_reactions": [{"equation": "HfCl₄ → HfCl₃* + Cl*", "r²SCAN+rVV10": {"reaction_energy_eV": -2.65}, "notes_on_the_results": {"doubts": ["At 250 °C its product mostly falls back."]}}]}}, "inhibitor_on_the_clean_surfaces": {"Ru(0001)": {"whole_molecule": {"held_by": "2 bonds between its N and the face's Ru", "shortest_distances_Å": {"its N to the face's Ru": 2.3}, "its_most_stretched_bond": "Si–N, by 4%", "bader_charge_of_the_bound_molecule_e": 0.05, "binding_energy_eV": {"r²SCAN+rVV10": -2.08, "rev-vdW-DF2": -1.63, "optB88-vdW": -1.66, "spread": "0.45 eV (22%)"}, "vibrations": "calculated", "desorption": {"log10_prefactor_per_second_at_250_C": 20.5, "log10_rate_constant_per_second": {"r²SCAN+rVV10": [-3.6, 1.0, 4.1], "rev-vdW-DF2": [1.7, 5.3, 7.8], "optB88-vdW": [1.4, 5.0, 7.5], "spread": [5.3, 4.3, 3.7]}}}, "fastest_reaction_by_r²SCAN+rVV10_at_250_C": {"equation": "SiMe₂(NMe₂)₂ → C₆H₁₇N₂Si* + H*, by C–H scission", "doubts": ["Some of these results are doubtful; see the notes after them."], "sort": "scission of one of its C–H bonds", "lengths_at_its_top_Å": {"C–H, parting": 1.42}, "bader_charge_of_the_gas's_atoms_at_its_end_e": -0.55, "reaction_energy_eV": {"r²SCAN+rVV10": -2.75, "rev-vdW-DF2": -2.23, "optB88-vdW": -2.15, "spread": "0.60 eV (22%)"}, "vibrations": "calculated", "log10_prefactor_per_second_at_250_C": 12.3, "notes_on_the_results": {"doubts": ["Its reaction energy is that of a lower form of the product, to which no way was calculated."]}}, "other_reactions": [{"equation": "SiMe₂(NMe₂)₂ → SiMe₂(NMe₂)* + NMe₂*", "r²SCAN+rVV10": {"reaction_energy_eV": -2.41}, "notes_on_the_results": {"doubts": ["At 250 °C its product mostly falls back."]}}]}, "HfO₂": {"whole_molecule": {"held_by": "1 bond between its N and the face's Hf", "shortest_distances_Å": {"its N to the face's Hf": 2.64}, "its_most_stretched_bond": "Si–N, by 5%", "bader_charge_of_the_bound_molecule_e": 0.03, "binding_energy_eV": {"r²SCAN+rVV10": -1.23, "rev-vdW-DF2": -0.95, "optB88-vdW": -1.27, "HSE06-D3(BJ)": -1.35, "ωB97M-V": -1.39, "spread": "0.44 eV (36%)"}, "vibrations": "calculated", "desorption": {"log10_prefactor_per_second_at_250_C": 19.9, "log10_rate_constant_per_second": {"r²SCAN+rVV10": [6.8, 9.3, 11.0], "rev-vdW-DF2": [10.1, 12.0, "at once"], "optB88-vdW": [6.4, 9.0, 10.7], "HSE06-D3(BJ)": [5.3, 8.1, 10.0], "ωB97M-V": [5.0, 7.8, 9.7], "spread": [5.1, 4.2, null]}}}, "fastest_reaction_by_r²SCAN+rVV10_at_250_C": {"equation": "O–H* + SiMe₂(NMe₂)₂ → O–SiMe₂(NMe₂)* + HNMe₂", "sort": "exchange of its NMe₂ with the face's O–H", "lengths_at_its_top_Å": {"O–H, parting": 1.02, "H–N, forming": 1.61, "Si–O, forming": 2.42}, "reaction_energy_with_the_by_product_in_the_gas_eV": {"r²SCAN+rVV10": -1.39, "rev-vdW-DF2": -1.27, "optB88-vdW": -1.4, "HSE06-D3(BJ)": -1.47, "ωB97M-V": -1.35, "spread": "0.20 eV (14%)"}, "desorption_barrier_of_the_by_product_eV": {"r²SCAN+rVV10": 0.76, "rev-vdW-DF2": 0.74, "optB88-vdW": 0.87, "HSE06-D3(BJ)": 0.85, "ωB97M-V": 0.75, "spread": "0.13 eV (17%)"}, "vibrations": "calculated", "log10_prefactor_per_second_at_250_C": 11.0}, "other_reactions": [{"equation": "SiMe₂(NMe₂)₂ → SiMe₂(NMe₂)* + NMe₂*", "doubts": ["Some of these results are doubtful; see the notes after them."], "r²SCAN+rVV10": {"reaction_energy_eV": -0.83}, "notes_on_the_results": {"doubts": ["At 250 °C its product mostly falls back.", "Its reaction energy is that of a lower form of the product, to which no way was calculated."]}}]}}, "inhibitor_layers": {"Ru(0001)": {"form": "a layer of SiC₆H₁₇N₂ from SiMe₂(NMe₂)₂, held by C–Ru and N–Ru bonds (SiMe₂(NMe₂)₂ → SiC₆H₁₇N₂* + ½ H₂)", "molecules_in_the_cell": 3, "molecules_per_nm2": 1.9, "height_Å": 5.5, "bonds_to_the_face": {"C–Ru": {"for_each_molecule": 1.7, "mean_Å": 2.22}, "N–Ru": {"for_each_molecule": 1.3, "mean_Å": 2.29}}, "share_of_the_face_hidden_from_above": 0.93, "widest_opening_from_above_Å": 1.3, "widest_opening_with_one_missing_Å": 5.4, "energy_of_adding_the_first_eV": {"r²SCAN+rVV10": -2.2, "rev-vdW-DF2": -1.79, "optB88-vdW": -1.77, "spread": "0.43 eV (20%)"}, "loss_by_heat": {"equation": "C₆H₁₇N₂Si* → CH₂* + C₅H₁₅N₂Si*", "doubts": ["Only the scission of one of each molecule's Si–C bonds was searched. Its other bonds may part far sooner.", "Some of these results are doubtful; see the notes after them."], "reaction_energy_eV": {"r²SCAN+rVV10": -0.59, "rev-vdW-DF2": -0.53, "optB88-vdW": -0.32, "spread": "0.27 eV (46%)"}, "vibrations": "calculated and estimated", "log10_rate_of_crossing_its_top_per_molecule_per_second": {"r²SCAN+rVV10": [10.8, 11.1, 11.4], "rev-vdW-DF2": [10.8, 11.2, 11.4], "optB88-vdW": [8.9, 9.6, 10.1], "spread": [1.9, 1.6, 1.3]}, "notes_on_the_results": {"doubts": ["By r²SCAN+rVV10 at 250 °C its product mostly falls back, so its rate of crossing is an upper limit on its decomposing by this path.", "In C₆H₁₇N₂Si* → CH₂* + C₅H₁₅N₂Si* nothing was followed to the gas. Its products were reached by no joined path, and may still lie far above their lowest places. So the molecule may decompose nearly as fast as it crosses that top.", "Its reaction energy is that of a lower form of the product, to which no way was calculated."]}}, "loss_by_H₂O": {"equation": "C₆H₁₇N₂Si* + H₂O → SiMe₂(NMe₂)₂ + OH*", "doubts": ["Some of these results are doubtful; see the notes after them."], "reaction_energy_with_the_by_product_in_the_gas_eV": {"r²SCAN+rVV10": 0.78, "rev-vdW-DF2": 0.56, "optB88-vdW": 0.63, "spread": "0.22 eV (28%)"}, "vibrations": "calculated", "log10_rate_per_molecule_per_second": {"r²SCAN+rVV10": [-1.4, -0.7, -0.3], "rev-vdW-DF2": [-3.0, -2.0, -1.3], "optB88-vdW": [-2.7, -1.8, -1.1], "spread": [1.6, 1.3, 1.0]}, "notes_on_the_results": {"doubts": ["The layer is crowded, in that its weakest molecule gains 1.4 eV less than a lone one in r²SCAN+rVV10. Any one molecule's loss can relieve that, so a fast loss may only thin the layer."]}}}, "HfO₂": {"form": "a layer of SiC₄H₁₂N from SiMe₂(NMe₂)₂, held by Si–O bonds, in place of some of the face's H (SiMe₂(NMe₂)₂ + H* → SiC₄H₁₂N* + C₂H₇N)", "molecules_in_the_cell": 2, "molecules_per_nm2": 1.7, "height_Å": 3.8, "bonds_to_the_face": {"Si–O": {"for_each_molecule": 1.0, "mean_Å": 1.63}}, "hydrogen_bonds": {"the face's O–H to its N": {"for_each_molecule": 1.0, "mean_Å": 1.73}}, "share_of_the_face_hidden_from_above": 0.65, "widest_opening_from_above_Å": 3.9, "widest_opening_with_one_missing_Å": 8.4, "face's_protons_left_in_the_cell": {"O–H": 6}, "energy_of_adding_the_first_eV": {"r²SCAN+rVV10": -1.39, "rev-vdW-DF2": -1.26, "optB88-vdW": -1.4, "HSE06-D3(BJ)": -1.47, "ωB97M-V": -1.35, "spread": "0.21 eV (15%)"}, "loss_by_heat": {"equation": "C₄H₁₂NOSi* + H* → C₄H₁₃NOSi", "note": "In r²SCAN+rVV10 its top is crossed far faster than this, and the rate is set by the escape of what leaves.", "reaction_energy_with_the_by_product_adsorbed_eV": {"r²SCAN+rVV10": 0.96, "rev-vdW-DF2": 1.02, "optB88-vdW": 0.99, "HSE06-D3(BJ)": 0.99, "ωB97M-V": 0.86, "spread": "0.16 eV (17%)"}, "reaction_energy_with_the_by_product_in_the_gas_eV": {"r²SCAN+rVV10": 2.64, "rev-vdW-DF2": 2.44, "optB88-vdW": 2.71, "HSE06-D3(BJ)": 2.67, "ωB97M-V": 2.68, "spread": "0.27 eV (10%)"}, "vibrations": "calculated", "log10_rate_per_molecule_per_second": {"r²SCAN+rVV10": [-11.4, -5.6, -1.7], "rev-vdW-DF2": [-9.0, -3.6, 0.0], "optB88-vdW": [-12.2, -6.2, -2.2], "HSE06-D3(BJ)": [-11.7, -5.9, -1.9], "ωB97M-V": [-11.9, -6.0, -2.0], "spread": [3.2, 2.6, 2.2]}}, "loss_by_H₂O": {"equation": "C₄H₁₂NOSi* + H₂O → C₄H₁₃NOSi + OH*", "note": "In r²SCAN+rVV10 its top is crossed far faster than this, and the rate is set by the escape of what leaves.", "reaction_energy_with_the_by_product_adsorbed_eV": {"r²SCAN+rVV10": -0.1, "rev-vdW-DF2": -0.01, "optB88-vdW": -0.12, "HSE06-D3(BJ)": -0.01, "ωB97M-V": -0.11, "spread": "0.11 eV (110%)"}, "reaction_energy_with_the_by_product_in_the_gas_eV": {"r²SCAN+rVV10": 0.99, "rev-vdW-DF2": 0.94, "optB88-vdW": 1.13, "HSE06-D3(BJ)": 1.14, "ωB97M-V": 1.01, "spread": "0.20 eV (20%)"}, "vibrations": "calculated", "log10_rate_per_molecule_per_second": {"r²SCAN+rVV10": [-3.0, -0.9, 0.6], "rev-vdW-DF2": [-2.5, -0.4, 0.9], "optB88-vdW": [-4.8, -2.3, -0.6], "HSE06-D3(BJ)": [-4.9, -2.4, -0.7], "ωB97M-V": [-3.3, -1.1, 0.4], "spread": [2.4, 2.0, 1.6]}}}}, "precursor_on_a_full_layer": {"Ru(0001)": {"note": "These take the layer as given, though r²SCAN+rVV10 doesn't show it to stay at 150 or 250 or 350 °C.", "whole_molecule": {"held_by": "bonding of its Hf to an inhibitor's N", "shortest_distances_Å": {"its Hf to an inhibitor's N": 2.4}, "height_of_its_Hf_above_the_undisturbed_layer's_highest_heavy_atom_Å": 0.0, "bader_charge_of_the_bound_molecule_e": -0.14, "binding_energy_eV": {"r²SCAN+rVV10": -0.86, "rev-vdW-DF2": -0.63, "optB88-vdW": -0.85, "spread": "0.23 eV (27%)"}, "vibrations": "estimated", "desorption": {"log10_prefactor_per_second_at_250_C": 17.6, "log10_rate_constant_per_second": {"r²SCAN+rVV10": [8.1, 9.9, 11.2], "rev-vdW-DF2": [10.8, 12.1, 13.0], "optB88-vdW": [8.1, 10.0, 11.2], "spread": [2.7, 2.2, 1.8]}}}, "fastest_reaction_by_r²SCAN+rVV10_at_250_C": {"equation": "HfCl₄ → HfCl₃* + Cl*", "doubts": ["Some of these results are doubtful; see the notes after them."], "sort": "scission of its Hf–Cl bond", "lengths_at_its_top_Å": {"Hf–Cl, parting": 4.02}, "reaction_energy_eV": {"r²SCAN+rVV10": -1.56, "rev-vdW-DF2": -1.1, "optB88-vdW": -1.12, "spread": "0.46 eV (29%)"}, "vibrations": "from the clean face and estimated", "log10_prefactor_per_second_at_250_C": 13.1, "notes_on_the_results": {"doubts": ["By r²SCAN+rVV10 at 250 °C its product mostly falls back, so its rate rests on the assumed further step, and would be higher if that is quicker.", "Its saddle wasn't followed down to the reactants and the products.", "The search moved inhibitors by up to 2.5 Å across the face, and the energies include that. No barrier to those moves was calculated, so the layer may block more than this shows."]}}}, "HfO₂": {"doubts": ["Some of these results are doubtful; see the notes after them."], "whole_molecule": {"held_by": "bonding of its Hf to the face's O and bonding of its Cl to the face's Hf", "shortest_distances_Å": {"its Cl to the face's Hf": 2.66, "its Hf to the face's O": 2.11}, "height_of_its_Hf_above_the_undisturbed_layer's_highest_heavy_atom_Å": -3.2, "bader_charge_of_the_bound_molecule_e": -0.16, "binding_energy_eV": {"r²SCAN+rVV10": -2.2, "rev-vdW-DF2": -1.79, "optB88-vdW": -2.13, "HSE06-D3(BJ)": -2.45, "ωB97M-V": -2.52, "spread": "0.73 eV (33%)"}, "vibrations": "estimated", "desorption": {"log10_prefactor_per_second_at_250_C": 18.5, "log10_rate_constant_per_second": {"r²SCAN+rVV10": [-7.8, -2.8, 0.6], "rev-vdW-DF2": [-2.9, 1.2, 4.0], "optB88-vdW": [-7.0, -2.1, 1.2], "HSE06-D3(BJ)": [-10.8, -5.2, -1.4], "ωB97M-V": [-11.6, -5.8, -1.9], "spread": [8.7, 7.0, 5.9]}}}, "fastest_reaction_by_r²SCAN+rVV10_at_250_C": {"equation": "O–H* + HfCl₄ → O–HfCl₃* + HCl", "doubts": ["Some of these results are doubtful; see the notes after them."], "sort": "exchange of its Cl with the face's O–H", "lengths_at_its_top_Å": {"O–H, parting": 1.5, "H–Cl, forming": 1.39, "Hf–O, forming": 2.11}, "reaction_energy_with_the_by_product_in_the_gas_eV": {"r²SCAN+rVV10": -1.84, "rev-vdW-DF2": -1.54, "optB88-vdW": -1.76, "HSE06-D3(BJ)": -2.07, "ωB97M-V": -2.06, "spread": "0.53 eV (29%)"}, "desorption_barrier_of_the_by_product_eV": {"r²SCAN+rVV10": 0.4, "rev-vdW-DF2": 0.38, "optB88-vdW": 0.44, "HSE06-D3(BJ)": 0.42, "ωB97M-V": 0.36, "spread": "0.08 eV (20%)"}, "vibrations": "calculated and from the clean face and estimated", "log10_prefactor_per_second_at_250_C": 13.1, "notes_on_the_results": {"doubts": ["Other bonds changed too, or an inhibitor was pushed up, and the energies include that."]}}, "other_reactions": [{"equation": "HfCl₄ → HfCl₃* + Cl*", "doubts": ["Some of these results are doubtful; see the notes after them."], "r²SCAN+rVV10": {"reaction_energy_eV": -1.35}, "notes_on_the_results": {"doubts": ["At 250 °C its product mostly falls back.", "Other bonds changed too, or an inhibitor was pushed up, and the energies include that."]}}, {"equation": "O–[C₄H₁₂NSi]* + HfCl₄ → O–HfCl₃* + [C₄H₁₂NSi]Cl, where the inhibitor's group is in square brackets", "doubts": ["Some of these results are doubtful; see the notes after them."], "r²SCAN+rVV10": {"reaction_energy_with_the_by_product_in_the_gas_eV": 0.22}, "notes_on_the_results": {"doubts": ["Its saddle wasn't followed down to the reactants and the products."]}}], "notes_on_the_results": {"doubts": ["Other bonds changed too, or an inhibitor was pushed up, and the energies include that."]}}}, "precursor_on_a_layer_with_one_molecule_missing": {"Ru(0001)": {"note": "These take the layer as given, though r²SCAN+rVV10 doesn't show it to stay at 150 or 250 or 350 °C.", "not_searched": ["No further reaction was searched, since in the learned potential the precursor reacts freely with the face itself."], "whole_molecule": {"held_by": "bonding of its Hf to the face's Ru and bonding of its Cl to the face's Ru", "shortest_distances_Å": {"its Cl to the face's Ru": 2.51, "its Hf to the face's Ru": 2.5}, "height_of_its_Hf_above_the_undisturbed_layer's_highest_heavy_atom_Å": -2.4, "bader_charge_of_the_bound_molecule_e": -0.57, "binding_energy_eV": {"r²SCAN+rVV10": -3.17, "rev-vdW-DF2": -2.64, "optB88-vdW": -2.71, "spread": "0.53 eV (17%)"}, "vibrations": "estimated", "desorption": {"log10_prefactor_per_second_at_250_C": 17.6, "log10_rate_constant_per_second": {"r²SCAN+rVV10": [-19.5, -12.4, -7.6], "rev-vdW-DF2": [-13.1, -7.2, -3.2], "optB88-vdW": [-14.0, -7.9, -3.8], "spread": [6.4, 5.2, 4.4]}}}, "fastest_reaction_by_r²SCAN+rVV10_at_250_C": {"equation": "HfCl₄ → HfCl₃* + Cl*", "doubts": ["Some of these results are doubtful; see the notes after them."], "sort": "scission of its Hf–Cl bond", "lengths_at_its_top_Å": {"Hf–Cl, parting": 3.19}, "reaction_energy_eV": {"r²SCAN+rVV10": -2.93, "rev-vdW-DF2": -2.46, "optB88-vdW": -2.54, "spread": "0.47 eV (16%)"}, "vibrations": "from the clean face and estimated", "log10_prefactor_per_second_at_250_C": 13.1, "notes_on_the_results": {"doubts": ["By r²SCAN+rVV10 at 250 °C its product mostly falls back, so its rate rests on the assumed further step, and would be higher if that is quicker, as when its parts move apart on the metal or one of them desorbs."]}}}, "HfO₂": {"whole_molecule": {"held_by": "bonding of its Hf to the face's O and hydrogen bonding of its Cl to the face's H", "shortest_distances_Å": {"its Cl to the face's H": 2.21, "its Hf to the face's O": 1.96}, "height_of_its_Hf_above_the_undisturbed_layer's_highest_heavy_atom_Å": -3.1, "bader_charge_of_the_bound_molecule_e": -0.22, "binding_energy_eV": {"r²SCAN+rVV10": -2.15, "rev-vdW-DF2": -1.78, "optB88-vdW": -2.05, "HSE06-D3(BJ)": -2.46, "ωB97M-V": -2.23, "spread": "0.68 eV (32%)"}, "vibrations": "estimated", "desorption": {"log10_prefactor_per_second_at_250_C": 18.2, "log10_rate_constant_per_second": {"r²SCAN+rVV10": [-7.8, -2.8, 0.6], "rev-vdW-DF2": [-3.3, 0.8, 3.6], "optB88-vdW": [-6.6, -1.9, 1.4], "HSE06-D3(BJ)": [-11.4, -5.7, -1.9], "ωB97M-V": [-8.7, -3.5, 0.0], "spread": [8.1, 6.5, 5.5]}}}, "other_reactions": [{"equation": "HfCl₄ → HfCl₃* + Cl*", "doubts": ["Some of these results are doubtful; see the notes after them."], "r²SCAN+rVV10": {"reaction_energy_eV": -2.23}, "notes_on_the_results": {"doubts": ["At 250 °C its product mostly falls back.", "Other bonds changed too, or an inhibitor was pushed up, and the energies include that."]}}]}}, "comparison": {"about": "These are calculated steps on ideal slabs, and no forecast of whether or where a film grows, even where the methods agree. A rule that we built on such steps called 22 of 50 published cases of selective deposition rightly (44%), where always saying “no selectivity” gets 25. What follows comes from the same states as the rates above. The precursor's uptake is how often an empty site gains it for at least a second. Where the bound molecule stays that long, every collision is assumed to count, less any that a calculated saddle before that state turns back. Otherwise it's the collisions times the chance of its likeliest reaction that leaves its central atom there. It has a range where a product can fall back or carry that atom off, or where the whole molecule, if it ignored its neighbours, would fill most sites but leaves within a second, as the further step that uses that state up takes a second or no time. Where r²SCAN+rVV10 has a by-product leave within that second, its calculated exit is the further step, and gives no range. By our own criterion the inhibitor stays where a lone molecule takes the layer's form within 100 s at 100 Pa, and then can't return to the gas within a second. A form that loses an H to a metal, or an acidic one to a bare metallic nitride's N or a metal's adsorbed O (whose hop to the metal is assumed), stays instead unless it's over 0.2 eV uphill in free energy, with that H adsorbed or gone as H₂ at 0.1 Pa, and always where we lack the H's energy. The layer is then taken to be complete, unless heat removes one of its molecules, or takes one over the top of a scission on a metal (other than a β hydrogen's), within a second, which may only thin it, and the precursor then has no rate. Nor has it where a form that wouldn't last crosses such a top, or loses one of two fragments other than H, sooner than it returns to the gas. Otherwise, where no form stays the surface is taken to be clean, though a few molecules may still break there, and where only another form does, whose layer wasn't calculated, the precursor has no rate. A layer is full by our own cut-off on what a further molecule gains, and a missing molecule's site is as it was before the inhibitor came. Further bonds, cross-links and reactions of a molecule's leftover ligands are left out, and only a few sorts of loss were searched. A form that has given off a by-product is assumed not to return, though on a hydroxylated oxide it might, by taking a neighbouring OH's proton.", "the_inhibitor's_fate": {"Ru(0001)": {"note": "These leave out a possible way of decomposing, which wasn't searched.", "r²SCAN+rVV10": ["thins or decomposes", "thins or decomposes", "thins or decomposes"], "rev-vdW-DF2": ["thins or decomposes", "thins or decomposes", "thins or decomposes"], "optB88-vdW": ["thins or decomposes", "thins or decomposes", "thins or decomposes"]}, "HfO₂": {"r²SCAN+rVV10": ["stays", "stays", "stays"], "rev-vdW-DF2": ["stays", "stays", "stays"], "optB88-vdW": ["stays", "stays", "stays"], "HSE06-D3(BJ)": ["stays", "stays", "stays"], "ωB97M-V": ["stays", "stays", "stays"]}}, "log10_of_the_precursor's_uptake_on_Ru(0001)_over_that_on_HfO₂": {"without the inhibitor": {"r²SCAN+rVV10": [0.0, 0.0, 0.0], "rev-vdW-DF2": [0.0, 0.0, 0.0], "optB88-vdW": [0.0, 0.0, 0.0], "spread": [0.0, 0.0, 0.0]}}, "at_250_C": {"the inhibitor": "By r²SCAN+rVV10, on Ru(0001) the inhibitor thins or decomposes, and on HfO₂ it stays. On Ru(0001) heat breaks up a better-held molecule of the layer in very roughly 10^-11 s (C₆H₁₇N₂Si* → CH₂* + C₅H₁₅N₂Si*, -0.6 eV), though its fragments may rejoin. What that leaves can differ from the calculated gap. On Ru(0001) H₂O removes a better-held molecule of the layer in about 10^1 s (C₆H₁₇N₂Si* + H₂O → SiMe₂(NMe₂)₂ + OH*, +0.8 eV), which may only thin it, as it's crowded. What that leaves can differ from the calculated gap. On HfO₂ H₂O removes a better-held molecule of the layer in about 10^1 s (C₄H₁₂NOSi* + H₂O → C₄H₁₃NOSi + OH*, +1.0 eV). What that leaves can differ from the calculated gap. On HfO₂ one more molecule would still lower the free energy, by about 0.7 eV, so a real layer may be denser, and may block better. On HfO₂ each of its molecules keeps a reactive group on its Si, whose further reactions are left out. The film's own surface is like HfO₂, so in this model further doses of the inhibitor would fare on the film as they do there.", "without the inhibitor": "By r²SCAN+rVV10, on Ru(0001) the precursor binds by 2.9 eV and stays, and is assumed to be taken up at every collision, which is an upper limit, as any barrier on its way in is left out. On HfO₂ the precursor binds by 2.8 eV and stays, and is assumed to be taken up at every collision, which is an upper limit, as any barrier on its way in is left out. Its calculated uptake is within tenfold on the two by all 3 methods. It's over 1 s⁻¹ on both by all 3 methods."}}}